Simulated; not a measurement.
{"formula": "Ba3Fe2O6", "space_group": "I4/mmm", "property": "electronic permittivity and Born charges", "method": {"name": "HSE06 perturbation theory, with the ions held, on the structure from r²SCAN+U (U = 2.5 eV on Fe), in its magnetic order and averaged over that order's domains", "program": "dft", "known_error": "In our tests of HSE06 on 15 magnetic insulators, beside four in which it gave no value or didn't finish, the electronic permittivity was typically 6% from the measured one, and no crystal's mean error was much over 10%, except in two compounds of Eu, whose values were 20 and 51% too high."}, "notes": ["The indices and the reflectance, at normal incidence, hold well below the gap and above the vibrations, and the polarisability is by Clausius and Mossotti's relation. A single permittivity is a mean over directions, and the single index and the reflectance follow from the mean electronic permittivity. The principal indices are listed lowest first, and the birefringence is their spread.", "Tensors have x along a and y in the plane of a and b, and a Born tensor is that of the atom at its site's listed position, with a row for each direction of the field. An element's sites are numbered in the structure's order.", "The structure's stability wasn't tested in HSE06.", "The remaining notes are on the crystal's structure and ground state.", "In our tests on oxides, the gap in r²SCAN with a U missed measured ones by 0.5 eV on average, and was about as often too wide as too narrow.", "r²SCAN+U can choose the wrong magnetic order, or give one to a crystal that really has none."], "structure": {"cell": {"a": 4.003, "c": 21.476}, "sites": [["Ba", "2a", 0, 0, 0], ["Ba", "4e", 0, 0, 0.1809], ["Fe", "4e", 0, 0, 0.3963], ["O", "4e", 0, 0, 0.3083], ["O", "8g", 0, 0.5, 0.0872]], "relaxed_in": "r²SCAN+U (U = 2.5 eV on Fe)", "starting_structure": "a calculated one, made by putting other elements into a structure from the Materials Project or the Crystallography Open Database and relaxing it with the learned potential PET-OMat"}, "values": {"electronic_permittivity": 4.41, "refractive_index": 2.1, "principal_refractive_indices": [2.008, 2.145, 2.145], "birefringence": 0.137, "reflectance_below_the_gap": 0.126, "electronic_polarisability_Å3_per_formula_unit": 21.9, "electronic_permittivity_tensor": [[4.6, 0, 0], [0, 4.6, 0], [0, 0, 4.03]], "born_charges_e": [{"site": "Ba1", "mean": 2.8, "tensor": [[2.28, 0, 0], [0, 2.28, 0], [0, 0, 3.84]]}, {"site": "Ba2", "mean": 2.64, "tensor": [[2.62, 0, 0], [0, 2.62, 0], [0, 0, 2.67]]}, {"site": "Fe", "mean": 3.41, "tensor": [[4.16, 0, 0], [0, 4.16, 0], [0, 0, 1.89]]}, {"site": "O1", "mean": -2.28, "tensor": [[-1.99, 0, 0], [0, -1.99, 0], [0, 0, -2.85]]}, {"site": "O2", "mean": -2.58, "tensor": [[-3.74, 0, 0], [0, -2.19, 0], [0, 0, -1.82]]}]}, "ground_state": {"method": "r²SCAN+U", "program": "dft", "energy_above_hull_meV_per_atom": 0, "magnetic_order": "antiferromagnetic"}, "run_times": {"this_property": ["HSE06 single point (22 atoms, 24 k-points, spin-polarised): 33 s on 16 vCPUs (AMD EPYC).", "HSE06 DFPT permittivity and Born charges with their ground state (22 atoms, 24 k-points, further k-points of its own for the field's response, spin-polarised): 5.1 min on 32 vCPUs (AMD EPYC).", "Together these used 2.9 vCPU-hours."]}}